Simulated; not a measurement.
{"formula": "Y4Rh7P6", "space_group": "Im-3m", "property": "plasma frequency and Fermi velocity", "method": {"name": "r²SCAN", "program": "The DFT code and BoltzTraP2 26.3.1", "known_error": "In our tests on 28 metals, its plasma frequencies missed the measured ones by 13% in the median and were mostly too high, most of all in the magnets Fe and FeSn, at 1.7 and 2.6 times the measured."}, "notes": ["BoltzTraP2 interpolated the bands from 84 irreducible k-points. The sums over the Fermi surface are at 300 K, without spin–orbit coupling. The plasma frequency is Drude's, unscreened. All electrons are taken to have one mean free path λ, which isn't calculated. Correlations that make electrons heavier are left out."], "structure": {"cell": {"a": 8.167}, "sites": [["Y", "8c", 0.25, 0.25, 0.25], ["Rh", "2a", 0, 0, 0], ["Rh", "12d", 0.25, 0, 0.5], ["P", "12e", 0.3263, 0, 0]], "relaxed_in": "r²SCAN", "starting_structure": "a calculated one from the Alexandria database"}, "values": {"plasma_frequency_eV": 2.72, "rms_fermi_velocity_1e5_m_per_s": 3.36, "resistivity_times_mean_free_path_1e-16_ohm_m2": 23.0}, "ground_state": {"method": "r²SCAN", "program": "dft", "energy_above_hull_meV_per_atom": 96, "magnetic_order": "none"}, "notes_on_the_results": {"notes": ["On their own k-mesh, these sums have 0.40 states per eV and atom at the Fermi level."]}, "run_times": {"this_property": ["r²SCAN single point with band energies (17 atoms, 6×6×6 k-mesh, bands at 20 k-points): 18 s on 4 vCPUs (Intel Xeon).", "r²SCAN single point with band energies, 4 runs (17 atoms, 6×6×6 k-mesh): from 11 s (bands at 47 k-points) to 89 s (bands at 320 k-points) on 16 vCPUs (Intel Xeon), summing to 2.4 min.", "BoltzTraP2, band interpolation and Boltzmann transport, 3 runs (17 atoms, 5 bands): from 4 s (20 irreducible k-points) to 4 s (84 irreducible k-points) on 4 vCPUs (AMD EPYC), summing to 12 s.", "Together these used 41 vCPU-minutes."]}}